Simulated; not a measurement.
{"formula": "Mn3Fe(PO4)6", "space_group": "R3", "property": "relaxed structure and formation energy", "method": {"name": "r²SCAN+U (U = 1.7 eV on Mn and 2.5 eV on Fe)", "program": "dft", "known_error": "On oxides and halides with a U in our tests, it missed measured formation enthalpies by 0.03 eV per atom and volumes by 1% on average. Its competing phases and elements may have used any of our builds. Put on one zero, their energies agreed within 0.13 meV per atom in nine of ten, but about one magnetic run in fifty ended in another state."}, "notes": ["A learned potential took the relaxation's first steps, and DFT finished it. No distortion of lower symmetry was looked for, except any that an order of spins or orbitals brings, so the crystal may be unstable against one.", "The hull is built from a list of measured and predicted phases of these elements, in the same method. Most of those were relaxed by a learned potential and then loosely by DFT, which in a few left the potential's cell as it was.", "The energies of the metals with a U, and of O₂, F₂ and Cl₂, each have a shift that is fitted to measured formation enthalpies.", "The states at the Fermi level are averaged over about 0.1 eV.", "A label such as Mn1 counts that element's sites, in the structure's order.", "The formation energy is relative to Mn's fitted energy, Fe's fitted energy, black P (measured enthalpies usually start from red P or else from white P, which lies higher) and O₂'s fitted energy.", "r²SCAN+U can choose the wrong magnetic order, or give one to a crystal that really has none."], "caution": "Some of these results are doubtful; see the notes after them.", "values": {"formation_energy_eV_per_atom": -2.021, "energy_above_hull_meV_per_atom": 103, "band_gap_eV": 0.0, "states_at_fermi_level_per_eV_per_atom": 0.37, "unenhanced_sommerfeld_coefficient_mJ_per_K2_per_mol_of_atoms": 0.88, "density_g_per_cm3": 3.23, "volume_Å3_per_atom": 11.96, "magnetic_order": "ferromagnetic", "kind_of_order_is_decided_in_this_method": false, "net_moment_μB_per_formula_unit": 11.0, "dimensions_of_bonding": 3, "is_polar": true, "nearest_neighbours_Å": {"P–O": 1.52, "Mn–O": 1.86, "Fe–O": 1.92}, "neighbours": {"Mn1, Mn2 and Mn3": "6 O at 1.86 to 1.90 Å [MnO₆ octahedron, angles 85 to 96°]", "Fe": "6 O at 1.92 Å [FeO₆ octahedron]", "P1 and P2": "4 O at 1.52 to 1.55 Å", "O1, O2, O3, O4, O6 and O8": "1 P at 1.52 to 1.54 Å and 1 Mn at 1.86 to 1.90 Å (P–O–Mn 136 to 152°)", "O5 and O7": "1 P at 1.53 to 1.55 Å and 1 Fe at 1.92 Å (P–O–Fe 134 to 139°)"}, "lowest_mixture_of_other_formulas": [{"formula": "MnP2O7", "space_group": "P-1", "share_of_atoms": 0.588, "formation_energy_eV_per_atom": -2.249, "structure_is_from": "the Materials Project"}, {"formula": "MnPO4", "space_group": "P2_1/c", "share_of_atoms": 0.176, "formation_energy_eV_per_atom": -2.34, "structure_is_by_analogy": true}, {"formula": "FePO4", "space_group": "P-1", "share_of_atoms": 0.176, "formation_energy_eV_per_atom": -2.197, "structure_is_from": "the Materials Project"}, {"formula": "O2", "share_of_atoms": 0.059}], "energy_above_that_mixture_meV_per_atom": 103}, "structure": {"cell": {"a": 8.092, "c": 21.516}, "sites": [["Mn", "3a", 0, 0, 0], ["Mn", "3a", 0, 0, 0.2114], ["Mn", "3a", 0, 0, 0.4919], ["Fe", "3a", 0, 0, 0.7055], ["P", "9b", 0.0016, 0.7171, 0.6018], ["P", "9b", 0.0029, 0.2842, 0.1015], ["O", "9b", -0.0018, 0.1915, 0.1641], ["O", "9b", 0.0081, 0.8114, 0.54], ["O", "9b", 0.0297, 0.1969, 0.4393], ["O", "9b", 0.0881, 0.2166, 0.0501], ["O", "9b", 0.0941, 0.226, 0.7555], ["O", "9b", 0.1658, 0.6973, 0.9311], ["O", "9b", 0.2012, 0.7562, 0.3203], ["O", "9b", 0.2031, 0.7588, 0.6165]], "relaxed_in": "r²SCAN+U (U = 1.7 eV on Mn and 2.5 eV on Fe)", "before_relaxation": {"source": "a calculated one from the Alexandria database", "space_group": "R3", "cell": {"a": 8.299, "c": 21.951}, "sites": [["Mn", "3a", 0, 0, 0], ["Mn", "3a", 0, 0, 0.2102], ["Mn", "3a", 0, 0, 0.4938], ["Fe", "3a", 0, 0, 0.7077], ["P", "9b", 0.0021, 0.7158, 0.6016], ["P", "9b", 0.0049, 0.2841, 0.1021], ["O", "9b", 0.0027, 0.1937, 0.164], ["O", "9b", 0.012, 0.8117, 0.5407], ["O", "9b", 0.0218, 0.1927, 0.4401], ["O", "9b", 0.0848, 0.217, 0.0502], ["O", "9b", 0.0872, 0.2281, 0.7567], ["O", "9b", 0.1641, 0.6977, 0.9298], ["O", "9b", 0.1915, 0.7457, 0.32], ["O", "9b", 0.2006, 0.7534, 0.6149]]}}, "notes_on_the_results": {"notes": ["Through its 6 O, each Mn shares corners with 6 P. Through its 6 O, Fe shares corners with 6 P. Through its 4 O, each P shares corners with 3 Mn and 1 Fe.", "The FePO₄ in the mixture lies 17 meV per atom below a measured form, which is in space group P3_121 (COD 1518115).", "No other structure of this formula was found to lie lower.", "The magnetic order is undecided, since the lowest states are too close to rank with confidence.", "The Mn ions lie on a symmetry axis and, by a rough count from the net moment, may have their d level partly filled. Uniform strains that split it led to no clearly lower state, but no run started from a Jahn–Teller distortion that alternates from ion to ion. So r²SCAN+U could have missed a gap that needs such a distortion, or an order of the orbitals or charges.", "Occupations of the d shells' natural orbitals, out of 1 for each spin, with U = 2.5 eV on Fe and 1.7 eV on Mn: Mn1, majority 0.99 × 3, 0.48 × 2 and minority 0.30 × 2, 0.13, 0.11 × 2; Mn2, majority 0.99, 0.98 × 2, 0.46 × 2 and minority 0.30 × 2, 0.14 × 2, 0.13; Mn3, majority 0.99 × 3, 0.45 × 2 and minority 0.30 × 2, 0.14 × 2, 0.13; Fe, majority 0.99 × 3, 0.87 × 2 and minority 0.29 × 2, 0.14, 0.12 × 2.", "The electrons with a U may settle in several states, and this is the lowest that a search found in this cell.", "Its Fermi level lies less than 0.1 eV below a gap of about 0.4 eV, with 1 hole between them for every 34 atoms.", "The crystal comes out as a metal with its U, which suits insulators: a U favours moments, and an order of charges or orbitals that would open a gap can be missed."]}, "run_times": {"relaxation_and_ground_state": ["The learned potential PET-OMat, first guess at the structure, which DFT may not use (34 atoms): 12 s on 4 vCPUs (AMD EPYC).", "r²SCAN+U single point, 53 runs: from 10 s (34 atoms, 3×3×3 k-mesh, spin-polarised) to 72 s (68 atoms, 32 k-points, spin-polarised, light settings) on 16 vCPUs (AMD EPYC), summing to 32 min.", "r²SCAN+U single point, 6 runs (34 atoms, 16 k-points, spin-polarised, light settings): 14 to 46 s each on 4 vCPUs (AMD EPYC), summing to 3.4 min.", "r²SCAN+U search for the lowest filling of the orbitals, 2 runs (34 atoms, 9 k-points, spin-polarised, light settings): 36 to 97 s each on 4 vCPUs (AMD EPYC).", "r²SCAN+U relaxation, 5 runs (34 atoms, spin-polarised): from 73 s (98 k-points, 8 steps) to 3.9 min (120 k-points, 8 steps) on 16 vCPUs (AMD EPYC), summing to 14 min.", "r²SCAN+U single point with band energies, 2 runs (34 atoms, 6×6×6 k-mesh, spin-polarised): 73 s (bands at 26 k-points) and 1.8 min (bands at 90 k-points) on 16 vCPUs (AMD EPYC).", "Together these used 13 vCPU-hours."]}}